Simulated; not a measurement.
{"property": "binding energies and charge levels of a defect pair", "host": "silicon", "formula": "Si", "space_group": "Fd-3m", "defect": "Zn on a site of Si next to an interstitial Cr", "symbol": "Zn_Si–Cr_i", "method": "The defects' values and the gaps are calculated by DFT, and not measured. The main ones are the hybrid HSE06's, with r²SCAN's beside them where those were obtained. The program is the DFT code (and for some runs version 0.2.0), a plane-wave PAW code, at 420 eV, with one mean-value k-point in each supercell. In every functional the cell is held at r²SCAN's lattice, and the host's sites and the distances between them are r²SCAN's. At each charge r²SCAN relaxed many starts in the small cell (sites, bonds made or broken, spins and random moves), and the best of those in the main cell. HSE06 then relaxed the best few at the charges that might be stable, with further starts where a carrier might settle on one atom. In the main cell the lowest states' energies add r²SCAN's change from that k-point to a 2×2×2 mesh. Charged cells have Kumagai and Oba's correction (Phys. Rev. B 89, 195205), by our own code, with the static permittivity. Band edges are the perfect crystal's in the same functional, a hybrid's from a coarse mesh plus r²SCAN's change to a fine one, and they aren't shifted to the measured gap. As a check of the size, r²SCAN's lowest structures were relaxed again in the large cell. There is no spin–orbit coupling, dispersion term or vibrational energy. Each run's spin is collinear and fixed. Open shells with no net spin were tried only on dangling bonds in a covalent crystal, or where some moments had turned over by themselves. Holes on separate anions were mostly tried only with parallel spins, so their net spin is undecided.", "known_error": "Against 60 measured levels of pairs, most of them in Si and none a deep one in an oxide, this method's HSE06 missed by 0.09 eV on average and by at most 0.42, so close levels or spins may be in the wrong order, and 14 of the 60 came out metastable or at or beyond a band's edge. Against 18 measured binding energies HSE06 missed by 0.21 eV on average and by at most 0.74, nearly always binding too strongly. Other functionals' values weren't checked against measurements. Levels in wide-gap oxides and nitrides are probably less sure, since they move with the share of exact exchange. The large cell moved about 95% of r²SCAN's levels and bindings by 0.09 eV or less, though it tends to move a layered host's further. Searching 61 defects again, with three times the random moves, found a lower state in HSE06 for 5 of them, by 0.2 to 0.5 eV, and at 7 of 183 stable charges.", "definitions": "The two parts are nearest neighbours of their kinds of site, and an interstitial lies beside its partner or on an atom beside it. A binding energy is the separate parts' energy less the pair's, so it's positive where they attract. At a fixed charge the parts share it in the cheapest way that their counted states allow, which may leave a hole (h⁺) or an electron (e⁻) to the crystal. At a given Fermi level each has its own stable charge, and electrons come and go at that level. A neutral defect is the lowest of its neutral state and its charged ones with their carriers given to the crystal, at the band's edge or self-trapped. Each charge has the lowest sites, shape and spin that were found for it, so a level may join states on unlike sites. Levels are thermodynamic. Stable charges, structures and unlabelled values are HSE06's. A level at or just beyond an edge is of a localised state, and may lie inside the real gap, above all where HSE06's is too narrow. Another functional's values are for the same charges, from its own valence band, and may lie outside its own gap. They're left out where no such state was obtained in it, or its lowest isn't counted. A state isn't counted if a carrier has over 30% of its weight spread on the far half of the atoms, so shallow, hydrogen-like levels are missing, and such a donor or acceptor shows as charged across the gap. Nor is one in which the host breaks down at an extreme charge, by joining its anions with more holes than the parts bring or by further atoms leaving their sites, though most that have a milder charge's shape do count, as do most pairs with v_O at +2. Such states weren't searched in full. A state's energy is its cell's less the perfect cell's, with its electrons exchanged at the valence band's top and no reservoir for its atoms. Its nearest atoms are in Å from its middle. An atom's moment is the spin in its share of the cell, which can be a neighbour's dangling bond's. A small v is a vacancy.", "notes_with_values_in_HSE06_unless_they_name_another_method": ["Some of these results are doubtful; see the notes after them."], "band_gap_eV": {"HSE06": 1.14, "r2SCAN": 0.77}, "binding_energies": {"at_fixed_charge": [{"reaction": "Zn_Si(0) + Cr_i(+1) → Zn_Si–Cr_i(+1)", "binding_eV": {"HSE06": 1.61, "r2SCAN": 1.59, "r2SCAN_in_the_large_cell": 1.57}}, {"reaction": "Zn_Si(-1) + Cr_i(+1) → Zn_Si–Cr_i(0)", "binding_eV": {"HSE06": 1.52, "r2SCAN": 1.47, "r2SCAN_in_the_large_cell": 1.46}}, {"reaction": "Zn_Si(-2) + Cr_i(+1) → Zn_Si–Cr_i(-1)", "binding_eV": {"HSE06": 1.27, "r2SCAN": 1.27, "r2SCAN_in_the_large_cell": 1.27}}], "by_fermi_level_in_HSE06": [{"fermi_level": "the valence band's top", "reaction": "Zn_Si(0) + Cr_i(+1) → Zn_Si–Cr_i(+1)", "binding_eV": {"HSE06": 1.61}}, {"fermi_level": "mid-gap", "reaction": "Zn_Si(-1) + Cr_i(+1) → Zn_Si–Cr_i(0)", "binding_eV": {"HSE06": 1.52}}, {"fermi_level": "the conduction band's bottom", "reaction": "Zn_Si(-2) + Cr_i(+1) → Zn_Si–Cr_i(-1)", "binding_eV": {"HSE06": 1.27}}], "between_neutral_defects_in_HSE06": {"binding_eV": {"HSE06": 2.34}, "with_their_carriers_in_the_crystal": []}}, "stable_charges_in_HSE06": [1, 0, -1], "charge_transition_levels": [{"transition": "(+1/0)", "above_valence_band_eV": {"HSE06": 0.41, "r2SCAN": 0.29, "r2SCAN_in_the_large_cell": 0.31}, "below_conduction_band_in_HSE06_eV": 0.74}, {"transition": "(0/-1)", "above_valence_band_eV": {"HSE06": 0.88, "r2SCAN": 0.66, "r2SCAN_in_the_large_cell": 0.66}, "below_conduction_band_in_HSE06_eV": 0.27}], "parts_alone": {"Zn_Si": {"stable_charges_in_HSE06": [0, -1, -2], "charge_transition_levels": [{"transition": "(0/-1)", "above_valence_band_eV": {"HSE06": 0.32, "r2SCAN": 0.18, "r2SCAN_in_the_large_cell": 0.2}, "below_conduction_band_in_HSE06_eV": 0.83}, {"transition": "(-1/-2)", "above_valence_band_eV": {"HSE06": 0.63, "r2SCAN": 0.45, "r2SCAN_in_the_large_cell": 0.46}, "below_conduction_band_in_HSE06_eV": 0.52}], "levels_at_or_just_beyond_an_edge_in_HSE06": [{"transition": "(+1/0)", "above_valence_band_eV": {"HSE06": 0.01, "r2SCAN": -0.06, "r2SCAN_in_the_large_cell": -0.04}, "below_conduction_band_in_HSE06_eV": 1.14}]}, "Cr_i": {"stable_charges_in_HSE06": [1], "charge_transition_levels": []}}, "states": [{"method": "HSE06, with r²SCAN's change to the finer mesh in its energy", "charge": 1, "stable_for_fermi_levels_eV": [0.0, 0.41], "net_spin_μB": 3, "structure": "One Zn lies on a 4-fold site of Si, with 4 Si at 2.28 to 2.55 Å and 1 Cr at 2.45 Å. One Cr lies between the sites, with 1 Zn at 2.45 Å and 9 Si at 2.57 to 2.87 Å. Those two atoms are 2.45 Å apart. Its largest moments, in μB, are 3.58 on Cr, -0.14 on Zn, -0.11 on Si, -0.11 on Si and -0.11 on Si.", "energy_eV": {"HSE06": -6057.603}, "of_which_Kumagai_Oba_correction_eV": 0.16, "nearest_atoms": ["Zn -0.71 -0.71 0.71", "Cr 0.71 0.71 -0.71", "Si -2.02 -2.02 2.02", "Si -1.89 0.89 -0.89", "Si 0.89 0.89 1.89", "Si 0.89 -1.89 -0.89", "Si 2.28 -0.58 -2.28", "Si -0.58 2.28 -2.28", "Si 2.28 2.28 0.58", "Si 0.83 0.83 -3.57", "Si 3.57 0.83 -0.82", "Si 0.83 3.57 -0.82"]}, {"method": "HSE06, with r²SCAN's change to the finer mesh in its energy", "charge": 0, "stable_for_fermi_levels_eV": [0.41, 0.88], "net_spin_μB": 4, "structure": "One Zn lies on a 4-fold site of Si, with 4 Si at 2.28 to 2.53 Å and 1 Cr at 2.45 Å. One Cr lies between the sites, with 1 Zn at 2.45 Å and 9 Si at 2.54 to 2.84 Å. Those two atoms are 2.45 Å apart. Its largest moments, in μB, are 3.70 on Cr.", "energy_eV": {"HSE06": -6057.194}, "of_which_Kumagai_Oba_correction_eV": 0, "nearest_atoms": ["Zn -0.69 -0.69 -0.75", "Cr 0.69 0.69 0.75", "Si -2.04 -2.04 -2.00", "Si 0.81 0.81 -1.95", "Si -1.92 0.80 0.88", "Si 0.80 -1.91 0.88", "Si 2.21 -0.64 2.29", "Si -0.64 2.21 2.29", "Si 2.21 2.21 -0.63", "Si 3.50 0.79 0.81", "Si 0.79 3.50 0.81", "Si 0.78 0.78 3.59"], "next_state_found": {"method": "HSE06", "higher_by_eV": {"HSE06": 0.68}, "net_spin_μB": 2, "structure": "One Zn lies on a 4-fold site of Si, with 4 Si at 2.28 to 2.53 Å and 1 Cr at 2.46 Å. One Cr lies between the sites, with 1 Zn at 2.46 Å and 9 Si at 2.52 to 2.86 Å. Those two atoms are 2.46 Å apart. Its largest moments, in μB, are 3.25 on Cr, -0.14 on Zn, -0.11 on Si, -0.11 on Si and -0.11 on Si."}}, {"method": "HSE06, with r²SCAN's change to the finer mesh in its energy", "charge": -1, "stable_for_fermi_levels_eV": [0.88, 1.14], "net_spin_μB": 5, "structure": "One Zn lies on a 4-fold site of Si, with 4 Si at 2.28 to 2.45 Å and 1 Cr at 2.48 Å. One Cr lies between the sites, with 1 Zn at 2.48 Å and 9 Si at 2.51 to 2.78 Å. Those two atoms are 2.48 Å apart. Its largest moments, in μB, are 3.94 on Cr.", "energy_eV": {"HSE06": -6056.317}, "of_which_Kumagai_Oba_correction_eV": 0.038, "nearest_atoms": ["Zn 0.72 0.71 -0.72", "Cr -0.72 -0.71 0.72", "Si 2.04 2.03 -2.03", "Si 1.97 -0.77 0.77", "Si -0.77 -0.77 -1.96", "Si -0.77 1.96 0.77", "Si -2.19 0.68 2.19", "Si -2.19 -2.19 -0.68", "Si 0.68 -2.19 2.19", "Si -3.49 -0.77 0.77", "Si -0.76 -0.77 3.49", "Si -0.76 -3.49 0.76"], "next_state_found": {"method": "HSE06, with r²SCAN's change to the finer mesh in its energy", "higher_by_eV": {"HSE06": 0.27}, "net_spin_μB": 5, "structure": "One Zn lies on a 4-fold site of Si, with 4 Si at 2.35 to 2.43 Å and 1 Cr at 2.71 Å. One Cr lies between the sites, with 9 Si at 2.45 to 2.76 Å and 1 Zn at 2.71 Å. Those two atoms are 2.71 Å apart. Its largest moments, in μB, are 3.91 on Cr, 0.10 on Si, 0.10 on Si, 0.10 on Si and 0.10 on Si."}}, {"method": "HSE06, with r²SCAN's change to the finer mesh in its energy", "charge": -2, "stable_for_fermi_levels_eV": null, "net_spin_μB": 0, "structure": "One Cr lies between the sites, with 9 Si at 2.40 to 2.70 Å and 1 Zn at 2.49 Å. One Zn lies on a 4-fold site of Si, with 4 Si at 2.31 to 2.42 Å and 1 Cr at 2.49 Å. Those two atoms are 2.49 Å apart.", "energy_eV": {"HSE06": -6053.613}, "of_which_Kumagai_Oba_correction_eV": 0.279}], "search": {"charges_tried": [-3, -2, -1, 0, 1, 2, 3], "r2SCAN_relaxations_in_the_small_cell": 395, "r2SCAN_relaxations_in_the_main_cell": 32, "HSE06_relaxations": 8}, "host_crystal": {"lattice": "relaxed in r²SCAN", "primitive_cell_Å": ["0.0000 2.7221 -2.7221", "-2.7221 -2.7221 0.0000", "0.0000 2.7221 2.7221"], "atoms_Å": ["Si -2.0415 0.6805 -2.0416", "Si -0.6805 2.0416 2.0416"], "static_permittivity_in_r2SCAN_xx_yy_zz": [11.7, 11.7, 11.7], "supercells": {"small": {"atoms": 64, "nearest_image_Å": 10.9}, "main": {"atoms": 216, "nearest_image_Å": 16.3, "matrix": [[-3, -6, -3], [-3, 0, 3], [-3, 0, -3]], "k_point": [0.23, -0.23, -0.25]}, "large": {"atoms": 512, "nearest_image_Å": 21.8}}}, "notes_on_the_results": {"notes_with_values_in_HSE06_unless_they_name_another_method": ["Zn_Si(+1) has another spin within 0.1 eV, so its spin is undecided."]}, "run_times": ["search of many r²SCAN relaxations, four at a time, in the small cell, 11 runs (64 to 65 atoms): 520 to 2,124 s each on 16 vCPUs (AMD EPYC).", "r²SCAN relaxation, in the main cell, 33 runs: 70 to 653 s each on 8 vCPUs (AMD EPYC).", "HSE06 band edges, in the primitive cell (2 atoms): 7 s on 32 vCPUs (AMD EPYC).", "r²SCAN band edges, in the primitive cell, 2 runs (2 atoms): 6 to 14 s each on 32 vCPUs (AMD EPYC).", "HSE06 relaxation, in the main cell, 9 runs: 7 to 361 s each on one H100.", "r²SCAN single point, in the main cell on 2×2×2 k-points, 13 runs: 87 to 461 s each on 16 vCPUs (AMD EPYC, Intel Xeon).", "r²SCAN single point, in the main cell, 5 runs: 64 to 233 s each on 8 vCPUs (AMD EPYC).", "r²SCAN relaxation, in the large cell: 113 s on 32 vCPUs (AMD EPYC).", "r²SCAN relaxation, in the large cell, 3 runs: 16 to 17 s each on one H100."]}